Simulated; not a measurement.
{"formula": "Rb2KSbSe4", "space_group": "I-42m", "property": "band gap", "method": {"name": "HSE06, without phonons or spin–orbit coupling, but for the values that name the coupling", "program": "dft", "known_error": "In our tests on 150 semiconductors to which it gave 1 to 4 eV, HSE06 missed the measured gap by 0.3 eV on average, and was up to about 1 eV too narrow in ionic ones."}, "notes": ["The change that spin–orbit coupling makes to the gap is from HSE06 made self-consistent with it.", "In our tests on 16 gaps under 4 eV, HSE06 with the coupling was 0.2 eV narrower than measured on average, and it can be 1 eV narrower in an ionic crystal.", "Coordinates of k are in the reciprocal axes of the conventional cell."], "values": {"band_gap_eV": 2.51, "gap_type": "direct", "valence_top_at": "zone-boundary point k = (1, 0, 0)", "conduction_bottom_at": "zone-boundary point k = (1, 0, 0)", "least_direct_gap_eV": 2.51, "band_gap_with_spin_orbit_eV": 2.45, "least_direct_gap_with_spin_orbit_eV": 2.45}, "structure": {"cell": {"a": 8.217, "c": 7.946}, "sites": [["Rb", "4c", 0, 0.5, 0], ["K", "2a", 0, 0, 0], ["Sb", "2b", 0, 0, 0.5], ["Se", "8i", 0.175, 0.175, 0.3157]], "relaxed_in": "r²SCAN+rVV10", "starting_structure": "a calculated one from the Alexandria database"}, "ground_state": {"method": "r²SCAN+rVV10", "program": "dft", "energy_above_hull_meV_per_atom": 8, "band_gap_eV": 1.85, "band_gap_with_spin_orbit_eV": 1.8, "magnetic_order": "none"}, "run_times": {"this_property": ["HSE06 single point (8 atoms, 32 k-points): 17 s on 16 vCPUs (Intel Xeon).", "HSE06 single point with band energies (8 atoms, 3×3×3 k-mesh, bands at 1 k-point): 15 s on 16 vCPUs (Intel Xeon).", "HSE06+SOC single point with band energies (8 atoms, 3×3×3 k-mesh, bands at 1 k-point): 1.9 min on 16 vCPUs (Intel Xeon).", "Together these used 38 vCPU-minutes."]}}